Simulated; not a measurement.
{"material": "Ba₀.₅Ca₀.₅Zr₀.₂₅Sn₀.₇₅O₃/PbZr₀.₅Ti₀.₅O₃ on PbZr₀.₅Ti₀.₅O₃(001)", "family": "junctions of perovskite oxides", "design": {"substrate": "PbZr0.5Ti0.5O3", "face": "001", "first": "Ba0.5Ca0.5Zr0.25Sn0.75O3", "second": "PbZr0.5Ti0.5O3"}, "junction": "Ba₀.₅Ca₀.₅Zr₀.₂₅Sn₀.₇₅O₃/PbZr₀.₅Ti₀.₅O₃ on PbZr₀.₅Ti₀.₅O₃(001)", "structure": "perovskite", "substrate": "PbZr₀.₅Ti₀.₅O₃", "face": "(001)", "method": {"program": "dft", "version": "0.2.0 for most permittivities and relaxations of superlattices", "settings": "PAW at 520 eV. Each layer is relaxed in r²SCAN as a strained bulk crystal. Its band edges are those of a dielectric-dependent hybrid, which is PBE0 with its share of exact exchange set once to the inverse of the layer's electronic permittivity in r²SCAN. r²SCAN adds the shifts from a finer k-mesh and from spin–orbit coupling. The potentials at the atoms of an r²SCAN superlattice line up the two layers, whose middles are held while the interfaces relax, and the barriers are the mean of its two interfaces'."}, "check_against_measurements": {"summary": "The barrier for holes was compared with five measured junctions (Schafranek et al., 2011; Treske et al., 2015; Baniecki et al., 2017; Kim et al., 2019; Hoffmann et al., 2026), which are too few for a verdict. Two of the five are photoemission values that their authors think 0.3 and 0.4 eV too small, and two more junctions were left out since laboratories disagree. Its mean error was 0.58 eV in a value, more than the measured values' mean size of 0.34 eV, and 0.43 eV in a change between two junctions, which beats predicting no change (0.73 eV) only through one of the five. Two barriers calculated as 1.1 eV were measured as 0.16 and 0.30 eV, and one calculated as −0.54 eV as 0.15 eV. HSE06, which hadn't been chosen beforehand, did better on the same five, with 0.37 eV in a value and 0.16 eV in a change. The barrier for electrons did worse than predicting no change, with a mean error of 1.2 eV on six junctions, whose values were derived from valence offsets and gaps, or from tunnelling fits that their authors call underestimates (Kim et al., 2017 and 2019; Cho et al., 2021). Alloys and the gaps are unchecked.", "properties": {"barrier for holes": {"bar": "missed, with too few cases, an error in a change of 0.43 eV, against a bar of 0.35 and 0.73 for predicting no change, and an error in a value of 0.58 eV, against a bar of 0.17", "least_change_taken_as_resolved": "0.75 eV"}}, "failed": {"barrier for electrons": "an error in a change of 0.83 eV, against a bar of 0.13 and 0.27 for predicting no change"}}, "warnings": "An alloy is one small ordered cell, the interfaces are undoped, and the atoms don't vibrate. Whether a layer could be grown, or would relax its strain, separate or take another structure, is untested. Each bulk layer keeps a centre of inversion, so a ferroelectric is calculated unpolarised. The superlattice's free planes can polarise. In five junctions with a titanate, barring their moves in the plane changed the r²SCAN line-up by up to 0.05 eV. Relaxed in the DFT code's r²SCAN, eleven alloys' lattice constants lay from 0.1% below to 0.8% above the interpolated ones, so an alloy's strains can be out by that much. Two B cations in equal amounts are in rock-salt order, whose gap may be far from a random alloy's. The layers share an AO plane at one interface and a BO₂ plane at the other, and the barriers are the mean of the two. Those planes leave no charge even where the cations' valences differ, so any electron gas is left out.", "definitions": "The barrier for electrons is the second layer's conduction edge less the first's, and that for holes is the first's valence edge less the second's. Of the four methods, the last is the result, and the only one that the check against measurements speaks of. The substrate only sets the lattice in the plane. Strain is positive under tension, against a lattice that in an alloy is interpolated linearly between calculated ones.", "barriers_from_the_first_layer_into_the_second_eV": {"r²SCAN": {"electrons": -0.355, "holes": -0.798}, "HSE06": {"electrons": -0.097, "holes": -1.156}, "dielectric-dependent hybrid": {"electrons": -0.418, "holes": -1.574}, "that hybrid with spin–orbit coupling": {"electrons": -0.468, "holes": -1.565}}, "calculated_alignment": "straddling (type I)", "layers": [{"material": "Ba₀.₅Ca₀.₅Zr₀.₂₅Sn₀.₇₅O₃", "is_an_ordered_model_of_an_alloy": true, "strains_along_the_cell_vectors_in_the_plane_percent": [-0.61, -0.61], "principal_strains_in_the_plane_percent": [-0.61, -0.61], "strain_along_the_growth_percent": 1.27, "mean_bonds_A": {"Zr–O": 2.087, "Sn–O": 2.064}, "mean_B_O_B_angles_degrees": {"in the plane": 158.3, "across the plane": 157.8}, "electronic_permittivity_r2scan": 4.13, "share_of_exact_exchange": 0.242, "orbitals_of_the_edges_r2scan": {"valence": {"O 2p": 0.982, "Ba 5p": 0.01}, "conduction": {"O 2s": 0.223, "O 2p": 0.207, "Zr 5s": 0.025, "Zr 4d": 0.01, "Sn 5s": 0.421, "Ba 5s": 0.006, "Ba 6s": 0.055, "Ca 4s": 0.046}}, "gap_eV": {"r²SCAN": 3.58, "HSE06": 4.53, "dielectric-dependent hybrid": 5.19, "that hybrid with spin–orbit coupling": 5.193}, "structure_before_relaxing_A": {"symbols": ["O", "O", "O", "O", "O", "O", "O", "O", "O", "O", "O", "O", "Zr", "Sn", "Sn", "Sn", "Ba", "Ca", "Ba", "Ca"], "cell": [[5.705, 0.0, 0.0], [0.0, 5.705, 0.0], [0.0, 0.0, 8.147846]], "positions": [[1.283625, 1.568875, -0.203686], [4.136125, 1.283625, 0.203686], [1.568875, 4.421375, -0.203686], [4.421375, 4.136125, 0.203686], [0.285265, 0.0, 2.036961], [2.567235, 2.8525, 2.036961], [1.283625, 1.568875, 4.277609], [4.136125, 1.283625, 3.870237], [1.568875, 4.421375, 4.277609], [4.421375, 4.136125, 3.870237], [-0.285265, 0.0, 6.110884], [3.137765, 2.8525, 6.110884], [0.0, 0.0, 0.0], [2.8525, 2.8525, 0.0], [0.0, 0.0, 4.073923], [2.8525, 2.8525, 4.073923], [2.8525, 0.0, 2.036961], [0.0, 2.8525, 2.036961], [2.8525, 0.0, 6.110884], [0.0, 2.8525, 6.110884]]}, "structure_after_relaxing_A": {"symbols": ["O", "O", "O", "O", "O", "O", "O", "O", "O", "O", "O", "O", "Zr", "Sn", "Sn", "Sn", "Ba", "Ca", "Ba", "Ca"], "cell": [[5.705, 0.0, 0.0], [0.0, 5.705, 0.0], [-0.007411, 0.023655, 8.220852]], "positions": [[1.184281, 1.711479, 7.845926], [4.073241, 1.241459, 0.054514], [1.624349, 4.487196, 8.166339], [4.513308, 4.017176, 0.374926], [0.194884, 0.316445, 2.076199], [2.435859, 2.718385, 2.067195], [1.180072, 1.683126, 4.484836], [4.105741, 1.272032, 4.037064], [1.591848, 4.456622, 4.183789], [4.517517, 4.045529, 3.736016], [5.502705, -0.29279, 6.144653], [3.261731, 3.01027, 6.153657], [-0.0, 0.0, 0.0], [2.8525, 2.8525, 0.0], [-0.003705, 0.011827, 4.110426], [2.848795, 2.864327, 4.110426], [2.894087, -0.074667, 2.06897], [0.043036, 2.741658, 2.099647], [2.803503, 0.098322, 6.151883], [-0.050447, 2.986997, 6.121205]]}}, {"material": "PbZr₀.₅Ti₀.₅O₃", "is_an_ordered_model_of_an_alloy": true, "strains_along_the_cell_vectors_in_the_plane_percent": [0.0, 0.0], "principal_strains_in_the_plane_percent": [0.0, 0.0], "strain_along_the_growth_percent": -0.15, "mean_bonds_A": {"Zr–O": 2.098, "Ti–O": 1.973}, "mean_B_O_B_angles_degrees": {"in the plane": 164.8, "across the plane": 163.2}, "electronic_permittivity_r2scan": 6.69, "share_of_exact_exchange": 0.149, "orbitals_of_the_edges_r2scan": {"valence": {"O 2p": 0.76, "Pb 6s": 0.234}, "conduction": {"O 2p": 0.01, "Zr 4d": 0.22, "Ti 3d": 0.743, "Pb 6p": 0.025}}, "gap_eV": {"r²SCAN": 2.427, "HSE06": 3.277, "dielectric-dependent hybrid": 3.198, "that hybrid with spin–orbit coupling": 3.16}, "structure_before_relaxing_A": {"symbols": ["O", "O", "O", "O", "O", "O", "O", "O", "O", "O", "O", "O", "Zr", "Ti", "Ti", "Zr", "Pb", "Pb", "Pb", "Pb"], "cell": [[5.705, 0.0, 0.0], [0.0, 5.705, 0.0], [0.0, 0.0, 8.068]], "positions": [[1.283625, 1.568875, -0.201702], [4.136125, 1.283625, 0.201702], [1.568875, 4.421375, -0.201702], [4.421375, 4.136125, 0.201702], [0.285247, 0.0, 2.017], [2.567253, 2.8525, 2.017], [1.283625, 1.568875, 4.235702], [4.136125, 1.283625, 3.832298], [1.568875, 4.421375, 4.235702], [4.421375, 4.136125, 3.832298], [-0.285247, 0.0, 6.051], [3.137747, 2.8525, 6.051], [0.0, 0.0, 0.0], [2.8525, 2.8525, 0.0], [0.0, 0.0, 4.034], [2.8525, 2.8525, 4.034], [2.8525, 0.0, 2.017], [0.0, 2.8525, 2.017], [2.8525, 0.0, 6.051], [0.0, 2.8525, 6.051]]}, "structure_after_relaxing_A": {"symbols": ["O", "O", "O", "O", "O", "O", "O", "O", "O", "O", "O", "O", "Zr", "Ti", "Ti", "Zr", "Pb", "Pb", "Pb", "Pb"], "cell": [[5.705, 0.0, 0.0], [0.0, 5.705, 0.0], [-0.029146, 0.0, 8.055781]], "positions": [[1.34782, 1.564111, 7.82337], [4.131814, 1.368447, 0.227367], [1.54404, 4.336553, 7.828414], [4.328034, 4.140889, 0.232411], [0.289001, 0.013964, 2.078352], [2.548926, 2.866464, 1.949538], [1.264741, 1.484053, 4.255258], [4.214893, 1.288389, 3.795479], [1.460961, 4.416611, 4.260302], [4.411113, 4.220947, 3.800524], [5.386854, -0.013964, 5.977429], [3.126928, 2.838536, 6.106243], [0.0, 0.0, 0.0], [2.8525, 2.8525, 0.0], [-0.014573, 0.0, 4.027891], [2.837927, 2.8525, 4.027891], [2.882372, -0.033538, 2.007376], [-0.044445, 2.818962, 2.020515], [2.793482, 0.033538, 6.048406], [0.015299, 2.886038, 6.035266]]}}], "superlattice": {"thicknesses_A": {"Ba₀.₅Ca₀.₅Zr₀.₂₅Sn₀.₇₅O₃": 22.6, "PbZr₀.₅Ti₀.₅O₃": 26.2}, "atoms_held": [1, 3, 6, 8, 11, 14, 17, 20, 23, 26, 29, 31, 34, 36, 39, 42, 45, 48, 51, 53, 56, 59, 63, 66, 70, 73, 76, 79, 82, 85, 89, 92, 95, 98, 102, 105, 108, 111, 115, 118], "structure_before_relaxing_A": {"symbols": ["O", "O", "O", "O", "O", "O", "O", "O", "O", "O", "O", "O", "O", "O", "O", "O", "O", "O", "O", "O", "O", "O", "O", "O", "O", "O", "O", "O", "O", "O", "O", "O", "O", "Zr", "Zr", "Zr", "Sn", "Sn", "Sn", "Sn", "Sn", "Sn", "Sn", "Sn", "Ba", "Ba", "Ba", "Ca", "Ca", "Ca", "Ba", "Ba", "Ca", "Ca", "Ca", "O", "O", "O", "O", "O", "O", "O", "O", "O", "O", "O", "O", "O", "O", "O", "O", "O", "O", "O", "O", "O", "O", "O", "O", "O", "O", "O", "O", "O", "O", "O", "O", "O", "O", "O", "O", "O", "O", "O", "Zr", "Zr", "Zr", "Ti", "Ti", "Ti", "Ti", "Ti", "Ti", "Ti", "Zr", "Zr", "Zr", "Pb", "Pb", "Pb", "Pb", "Pb", "Pb", "Pb", "Pb", "Pb", "Pb", "Pb", "Pb", "Pb"], "cell": [[5.705, 0.0, 0.0], [0.0, 5.705, 0.0], [-0.115105, 0.065051, 48.788631]], "positions": [[1.076587, 1.752875, 48.413705], [1.184281, 1.711479, 7.845926], [1.17687, 1.735134, 16.066778], [4.06583, 1.265114, 8.275366], [4.058419, 1.288769, 16.496218], [1.516655, 4.528592, 48.734118], [1.624349, 4.487196, 8.166339], [1.616938, 4.510851, 16.387191], [4.505897, 4.040831, 8.595778], [4.498486, 4.064486, 16.81663], [0.194884, 0.316445, 2.076199], [0.187473, 0.3401, 10.297051], [0.180062, 0.363755, 18.517903], [2.435859, 2.718385, 2.067195], [2.428448, 2.74204, 10.288047], [2.421037, 2.765695, 18.508899], [1.180072, 1.683126, 4.484836], [1.172661, 1.706781, 12.705688], [1.16525, 1.730436, 20.92654], [4.105741, 1.272032, 4.037064], [4.09833, 1.295687, 12.257916], [4.090919, 1.319342, 20.478768], [1.591848, 4.456622, 4.183789], [1.584437, 4.480277, 12.404641], [1.577026, 4.503932, 20.625493], [4.517517, 4.045529, 3.736016], [4.510106, 4.069184, 11.956868], [4.502695, 4.092839, 20.17772], [5.502705, 5.41221, 6.144653], [5.495294, 5.435865, 14.365505], [3.261731, 3.01027, 6.153657], [3.25432, 3.033925, 14.374509], [3.246909, 3.05758, 22.595361], [-0.0, 0.0, -0.0], [-0.007411, 0.023655, 8.220852], [-0.014822, 0.04731, 16.441704], [2.845089, 2.876155, 8.220852], [2.837678, 2.89981, 16.441704], [-0.003705, 0.011827, 4.110426], [-0.011116, 0.035482, 12.331278], [-0.018527, 0.059137, 20.55213], [2.848795, 2.864327, 4.110426], [2.841384, 2.887982, 12.331278], [2.833973, 2.911637, 20.55213], [2.894087, 5.630333, 2.06897], [2.886676, 5.653988, 10.289822], [2.879265, 5.677643, 18.510674], [0.043036, 2.741658, 2.099647], [0.035625, 2.765313, 10.320499], [0.028214, 2.788968, 18.541351], [2.803503, 0.098322, 6.151883], [2.796092, 0.121977, 14.372735], [5.654553, 2.986997, 6.121205], [5.647142, 3.010652, 14.342057], [5.639731, 3.034307, 22.562909], [1.349299, 1.629162, 24.388877], [1.320153, 1.629162, 32.444658], [1.291007, 1.629162, 40.500439], [4.104147, 1.433498, 24.848655], [4.075001, 1.433498, 32.904436], [4.045855, 1.433498, 40.960217], [4.131814, 1.368447, 0.227367], [1.545519, 4.401604, 24.393921], [1.516373, 4.401604, 32.449702], [1.487227, 4.401604, 40.505483], [4.300367, 4.20594, 24.853699], [4.271221, 4.20594, 32.90948], [4.242075, 4.20594, 40.965261], [4.328034, 4.140889, 0.232411], [0.261334, 0.079015, 26.69964], [0.232188, 0.079015, 34.755421], [0.203042, 0.079015, 42.811202], [2.521259, 2.931515, 26.570826], [2.492113, 2.931515, 34.626607], [2.462967, 2.931515, 42.682388], [1.237074, 1.549104, 28.876546], [1.207928, 1.549104, 36.932327], [1.178782, 1.549104, 44.988108], [4.187226, 1.35344, 28.416767], [4.15808, 1.35344, 36.472548], [4.128934, 1.35344, 44.528329], [1.433294, 4.481662, 28.88159], [1.404148, 4.481662, 36.937371], [1.375002, 4.481662, 44.993152], [4.383446, 4.285998, 28.421812], [4.3543, 4.285998, 36.477593], [4.325154, 4.285998, 44.533374], [5.388333, 0.051087, 22.542936], [5.359187, 0.051087, 30.598717], [5.330041, 5.756087, 38.654498], [5.300895, 5.756087, 46.710279], [3.099261, 2.903587, 30.727531], [3.070115, 2.903587, 38.783312], [3.040969, 2.903587, 46.839093], [-0.027667, 0.065051, 24.621288], [-0.056813, 0.065051, 32.677069], [-0.085959, 0.065051, 40.73285], [2.824833, 2.917551, 24.621288], [2.795687, 2.917551, 32.677069], [2.766541, 2.917551, 40.73285], [2.8525, 2.8525, -0.0], [-0.04224, 0.065051, 28.649179], [-0.071386, 0.065051, 36.70496], [-0.100532, 0.065051, 44.760741], [2.81026, 2.917551, 28.649179], [2.781114, 2.917551, 36.70496], [2.751968, 2.917551, 44.760741], [2.854705, 5.736513, 26.628664], [2.825559, 5.736513, 34.684445], [2.796413, 5.736513, 42.740226], [5.632888, 2.884013, 26.641803], [5.603742, 2.884013, 34.697584], [5.574596, 2.884013, 42.753365], [2.794961, 0.098589, 22.613913], [2.765815, 0.098589, 30.669694], [2.736669, 0.098589, 38.725475], [2.707523, 0.098589, 46.781256], [-0.012368, 2.951089, 30.656554], [-0.041514, 2.951089, 38.712335], [-0.07066, 2.951089, 46.768116]]}, "structure_after_relaxing_A": {"symbols": ["O", "O", "O", "O", "O", "O", "O", "O", "O", "O", "O", "O", "O", "O", "O", "O", "O", "O", "O", "O", "O", "O", "O", "O", "O", "O", "O", "O", "O", "O", "O", "O", "O", "Zr", "Zr", "Zr", "Sn", "Sn", "Sn", "Sn", "Sn", "Sn", "Sn", "Sn", "Ba", "Ba", "Ba", "Ca", "Ca", "Ca", "Ba", "Ba", "Ca", "Ca", "Ca", "O", "O", "O", "O", "O", "O", "O", "O", "O", "O", "O", "O", "O", "O", "O", "O", "O", "O", "O", "O", "O", "O", "O", "O", "O", "O", "O", "O", "O", "O", "O", "O", "O", "O", "O", "O", "O", "O", "O", "Zr", "Zr", "Zr", "Ti", "Ti", "Ti", "Ti", "Ti", "Ti", "Ti", "Zr", "Zr", "Zr", "Pb", "Pb", "Pb", "Pb", "Pb", "Pb", "Pb", "Pb", "Pb", "Pb", "Pb", "Pb", "Pb"], "cell": [[5.705, 0.0, 0.0], [0.0, 5.705, 0.0], [-0.115105, 0.065051, 48.788631]], "positions": [[1.257301, 1.680515, 48.657853], [1.184281, 1.711479, 7.845926], [1.169497, 1.737426, 16.077847], [4.06583, 1.265114, 8.275366], [4.056312, 1.29151, 16.522131], [1.523002, 4.470794, 48.715372], [1.624349, 4.487196, 8.166339], [1.610992, 4.509387, 16.380655], [4.505897, 4.040831, 8.595778], [4.492288, 4.065982, 16.809129], [0.200368, 0.279405, 2.0875], [0.187473, 0.3401, 10.297051], [0.188257, 0.347655, 18.525897], [2.48533, 2.77526, 2.039908], [2.428448, 2.74204, 10.288047], [2.403592, 2.79775, 18.522553], [1.181153, 1.684633, 4.458847], [1.172661, 1.706781, 12.705688], [1.15237, 1.747834, 20.932277], [4.102349, 1.263387, 4.015757], [4.09833, 1.295687, 12.257916], [4.036224, 1.262445, 20.484808], [1.613677, 4.469066, 4.192605], [1.584437, 4.480277, 12.404641], [1.623877, 4.541821, 20.759713], [4.538593, 4.024063, 3.740401], [4.510106, 4.069184, 11.956868], [4.546292, 4.051467, 20.15657], [5.503267, 5.415226, 6.144123], [5.495294, 5.435865, 14.365505], [3.263967, 3.002165, 6.15173], [3.25432, 3.033925, 14.374509], [3.25555, 2.932441, 22.607578], [-0.004212, -0.083198, 0.034872], [-0.007411, 0.023655, 8.220852], [-0.018277, 0.040947, 16.443493], [2.845089, 2.876155, 8.220852], [2.832156, 2.899641, 16.446577], [-0.0036, -0.001138, 4.111066], [-0.011116, 0.035482, 12.331278], [-0.012615, 0.062833, 20.562453], [2.853639, 2.868396, 4.103471], [2.841384, 2.887982, 12.331278], [2.848727, 2.917378, 20.569723], [2.882129, 5.639212, 2.043382], [2.886676, 5.653988, 10.289822], [2.875109, 5.66299, 18.533538], [0.011726, 2.684203, 2.046872], [0.035625, 2.765313, 10.320499], [0.021665, 2.770494, 18.503973], [2.804517, 0.103501, 6.148723], [2.796092, 0.121977, 14.372735], [5.655625, 2.984557, 6.101082], [5.647142, 3.010652, 14.342057], [5.71946, 3.115706, 22.599621], [1.255536, 1.677986, 24.213635], [1.320153, 1.629162, 32.444658], [1.332345, 1.626222, 40.531722], [4.021591, 1.329309, 24.708105], [4.075001, 1.433498, 32.904436], [4.136793, 1.554332, 40.948301], [4.190405, 1.440973, 0.162837], [1.521243, 4.350269, 24.398703], [1.516373, 4.401604, 32.449702], [1.452369, 4.401842, 40.510948], [4.349497, 4.118049, 24.791393], [4.271221, 4.20594, 32.90948], [4.154277, 4.323557, 40.938423], [4.416848, 4.101738, 0.387374], [0.183816, -0.025118, 26.656575], [0.232188, 0.079015, 34.755421], [0.162487, 0.18427, 42.821495], [2.590844, 2.755684, 26.525685], [2.492113, 2.931515, 34.626607], [2.501973, 3.046549, 42.707835], [1.298471, 1.4512, 28.83859], [1.207928, 1.549104, 36.932327], [1.199356, 1.577214, 44.965695], [4.182389, 1.312282, 28.453504], [4.15808, 1.35344, 36.472548], [4.235127, 1.48864, 44.616446], [1.368234, 4.386237, 28.824705], [1.404148, 4.481662, 36.937371], [1.37632, 4.521035, 44.94104], [4.389988, 4.248044, 28.443008], [4.3543, 4.285998, 36.477593], [4.238192, 4.421329, 44.595269], [5.357168, -0.214948, 22.552245], [5.377647, -0.02624, 30.589735], [5.330041, 5.756087, 38.654498], [5.403205, 5.858671, 46.750485], [3.088033, 2.820102, 30.708155], [3.070115, 2.903587, 38.783312], [2.966966, 3.091073, 46.884093], [-0.006299, 0.152597, 24.575607], [-0.056813, 0.065051, 32.677069], [-0.095637, 0.031375, 40.727196], [2.851759, 3.018073, 24.522605], [2.795687, 2.917551, 32.677069], [2.779784, 2.878821, 40.728459], [2.854782, 2.781491, 0.092617], [-0.03964, 0.140903, 28.644494], [-0.071386, 0.065051, 36.70496], [-0.106672, -0.013102, 44.76793], [2.818572, 2.992788, 28.617011], [2.781114, 2.917551, 36.70496], [2.74935, 2.838859, 44.796586], [2.888313, 6.013329, 26.60056], [2.825559, 5.736513, 34.684445], [2.763882, 5.511493, 42.740377], [5.67953, 3.171959, 26.606394], [5.603742, 2.884013, 34.697584], [5.599197, 2.674093, 42.794929], [2.837702, 0.262681, 22.599199], [2.776562, 0.266771, 30.658285], [2.736669, 0.098589, 38.725475], [2.673604, -0.17691, 46.785967], [-0.021929, 3.112252, 30.622377], [-0.041514, 2.951089, 38.712335], [-0.116157, 2.650554, 46.824827]]}}, "run_times": ["r²SCAN relaxation of a strained layer in the DFT code, 4 runs (20 atoms): 42 to 196 s each on 16 vCPUs (AMD EPYC).", "r²SCAN bands and permittivity of a strained layer in the DFT code, 2 runs (20 atoms): 107 to 241 s each on 16 vCPUs (AMD EPYC).", "r²SCAN, HSE06, dielectric-dependent hybrid and spin–orbit levels of a strained layer in the DFT code, 2 runs (20 atoms): 244 to 310 s each on 16 vCPUs (Intel Xeon).", "r²SCAN relaxation of the superlattice (120 atoms): 365 s on 16 vCPUs (AMD EPYC)."]}